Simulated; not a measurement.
{"formula": "PtGaO2", "space_group": "R-3m", "property": "Bader charges", "method": {"name": "r²SCAN, with Bader's analysis of the density", "program": "our DFT code", "known_error": "In our tests on over 100 crystals, our DFT code's and VASP's mean charges of an element differed by 0.01 e in the median, and by about 0.3 e at most, in perchlorates, where our DFT code's match a calculation with all the electrons."}, "notes": ["A Bader charge is not an oxidation state: in a salt it's usually smaller, and in an alloy it also counts how the atoms share the space.", "Our own script averages the atoms' charges, and gives any maximum of the density on a bond between two like atoms of a non-metal or metalloid to those atoms.", "Electrons between the atoms, as in an electride, count as an atom's unless the density has a maximum there.", "The values leave out spin–orbit coupling."], "structure": {"cell": {"a": 2.912, "c": 18.305}, "sites": [["Pt", "3a", 0, 0, 0], ["Ga", "3b", 0, 0, 0.5], ["O", "6c", 0, 0, 0.1111]], "relaxed_in": "r²SCAN", "starting_structure": "a calculated one from the Alexandria database"}, "values": {"mean_charges_e": {"Pt": 0.44, "Ga": 2.0, "O": -1.22}, "mean_basin_volumes_Å3": {"Pt": 17.6, "Ga": 6.7, "O": 10.2}}, "ground_state": {"method": "r²SCAN", "program": "our DFT code", "energy_above_hull_meV_per_atom": 32, "magnetic_order": "none"}, "run_times": {"this_property": ["Our DFT code, r²SCAN single point with Bader charges (4 atoms, 6,125 k-points): 20 s on 4 vCPUs (AMD EPYC)."]}}